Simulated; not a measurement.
{"formula": "WPd5Cu4", "space_group": "P4/mmm", "property": "relaxed structure and formation energy", "method": {"name": "r²SCAN", "program": "dft", "known_error": "On alloys and other crystals with few anions or none in our tests, it missed measured formation enthalpies by 0.05 eV per atom and volumes by 1.5% on average. Its competing phases and elements may have used any of our builds. Put on one zero, their energies agreed within 0.13 meV per atom in nine of ten, but about one magnetic run in fifty ended in another state."}, "notes": ["A learned potential took the relaxation's first steps, and DFT finished it. No distortion of lower symmetry was looked for, except any that an order of spins or orbitals brings, so the crystal may be unstable against one.", "The values with spin–orbit coupling rest on a further run, with no atom moved. All the others leave it out.", "The hull is built from a list of measured and predicted phases of these elements, in the same method. Most of those were relaxed by a learned potential and then loosely by DFT, which in a few left the potential's cell as it was.", "In our tests the cohesive energies of 22 transition metals missed by 0.4 eV per atom on average, and a compound carries its elements' errors in proportion.", "The states at the Fermi level are averaged over about 0.1 eV.", "A label such as Pd1 counts that element's sites, in the structure's order.", "The formation energy is relative to bcc W, fcc Pd (ferromagnetic in r²SCAN, unlike the real metal; the moments lower that metal by about 10 meV per Pd atom) and fcc Cu.", "Our list of phases has no other structure of this formula, so none was compared."], "structure": {"cell": {"a": 2.792, "c": 17.45}, "sites": [["W", "1a", 0, 0, 0], ["Pd", "1d", 0.5, 0.5, 0.5], ["Pd", "2h", 0.5, 0.5, 0.109], ["Pd", "2h", 0.5, 0.5, 0.306], ["Cu", "2g", 0, 0, 0.2101], ["Cu", "2g", 0, 0, 0.4031]], "relaxed_in": "r²SCAN", "before_relaxation": {"source": "a calculated one from the Alexandria database", "space_group": "P4/mmm", "cell": {"a": 2.795, "c": 18.067}, "sites": [["W", "1a", 0, 0, 0], ["Pd", "1d", 0.5, 0.5, 0.5], ["Pd", "2h", 0.5, 0.5, 0.1067], ["Pd", "2h", 0.5, 0.5, 0.3046], ["Cu", "2g", 0, 0, 0.2083], ["Cu", "2g", 0, 0, 0.4024]]}}, "values": {"formation_energy_eV_per_atom": -0.079, "energy_above_hull_meV_per_atom": 32, "cohesive_energy_eV_per_atom": 4.48, "band_gap_eV": 0.0, "states_at_fermi_level_per_eV_per_atom": 0.5, "unenhanced_sommerfeld_coefficient_mJ_per_K2_per_mol_of_atoms": 1.18, "density_g_per_cm3": 11.84, "volume_Å3_per_atom": 13.6, "magnetic_order": "none", "formation_energy_with_spin_orbit_eV_per_atom": -0.076, "band_gap_with_spin_orbit_eV": 0.0, "states_at_fermi_level_with_spin_orbit_per_eV_per_atom": 0.49, "dimensions_of_bonding": 3, "is_polar": false, "nearest_neighbours_Å": {"Pd–Cu": 2.59, "W–Pd": 2.74}, "neighbours": {"W": "8 Pd at 2.74 Å and 4 W at 2.79 Å [cuboctahedron]", "Pd1": "8 Cu at 2.60 Å and 4 Pd at 2.79 Å [cuboctahedron]", "Pd2": "4 Cu at 2.65 Å, 4 W at 2.74 Å and 4 Pd at 2.79 Å [cuboctahedron]", "Pd3": "8 Cu (4 at 2.59 and 4 at 2.60 Å) and 4 Pd at 2.79 Å [cuboctahedron]", "Cu1": "8 Pd (4 at 2.59 and 4 at 2.65 Å) and 4 Cu at 2.79 Å [cuboctahedron]", "Cu2": "8 Pd at 2.60 Å and 4 Cu at 2.79 Å [cuboctahedron]"}, "shortest_distances_of_other_pairs_Å": {"W–Cu": 3.67}, "lowest_mixture_of_other_formulas": [{"formula": "PdCu", "space_group": "Pm-3m", "share_of_atoms": 0.8, "formation_energy_eV_per_atom": -0.124, "structure_is_from": "the Materials Project"}, {"formula": "WPd8", "space_group": "I4/mmm", "share_of_atoms": 0.113, "formation_energy_eV_per_atom": -0.107, "structure_is_from": "Alexandria"}, {"formula": "W", "share_of_atoms": 0.087}], "energy_above_that_mixture_meV_per_atom": 32}, "notes_on_the_results": {"notes": ["No lower state came from starting with parallel or opposed spins."]}, "run_times": {"relaxation_and_ground_state": ["The learned potential PET-MAD, first guess at the structure, which DFT may not use (10 atoms): 14 s on 4 vCPUs (Intel Xeon).", "r²SCAN single point, 11 runs: from 10 s (10 atoms, 242 k-points, light settings) to 36 s (20 atoms, 121 k-points, spin-polarised, light settings) on 4 vCPUs, summing to 3.4 min.", "r²SCAN single point, 2 runs (20 atoms, 162 k-points, spin-polarised, light settings): 16 to 22 s each on 16 vCPUs (AMD EPYC).", "r²SCAN relaxation, 2 runs (10 atoms, 6 steps): 10 s (392 k-points) and 17 s (676 k-points) on 16 vCPUs (AMD EPYC).", "r²SCAN single point with band energies (10 atoms, 392 k-points, bands at 198 k-points): 14 s on 16 vCPUs (AMD EPYC).", "r²SCAN single point with density of states (10 atoms, 162 k-points, 1,296-point k-mesh for the density of states): 20 s on 4 vCPUs (Intel Xeon).", "r²SCAN+SOC single point with density of states (10 atoms, 162 k-points, 1,296-point k-mesh for the density of states): 17 s on 16 vCPUs (AMD EPYC).", "Together these used 41 vCPU-minutes."]}}